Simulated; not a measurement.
{"formula": "Ag2InAlTe4", "space_group": "I-4", "property": "lattice thermal conductivity", "of": {"temperature_K": 300}, "method": {"name": "the phonons' Boltzmann equation with three-phonon, four-phonon and isotope scattering, and wave-like tunnelling between branches, on forces from r²SCAN+rVV10", "program": "The DFT code, phono3py 4.13 and FourPhonon 1.3, with our own scripts for the force constants", "known_error": "In our test of r²SCAN near 300 K on 44 crystals that are bonded in three dimensions, it lay typically 13% above single crystals' measured values and 50% above polycrystals', and one in ten was off by a factor of 2."}, "notes": ["In and Al are ordered here on sites with like surroundings, over which a real sample may mix them at random. The conductivity is the ordered model's. Scattering by disorder is left out, so the disordered alloy's may be several times lower, above all where it mixes unlike masses.", "The conductivity is a mean over directions, for the perfect lattice as it is at 0 K, whether or not that survives to this temperature.", "The force constants were fitted to the forces in 178 randomly displaced supercells, with Born charges found by perturbation theory with r²SCAN.", "The strongest bonds set the cubic forces' share, which says little of a loosely held atom.", "The carriers' medians are weighted by the heat that each mode carries, and that of the free path needn't be the product of the other two. These medians follow whichever modes still carry the heat, so more scattering can raise them.", "Branches are counted from the lowest at each wavevector.", "The phonons' mesh has 1,210 wavevectors, and a listed mode's share of the heat is that of all its equivalent wavevectors together. The modes nearest Γ also stand for the longer waves that the mesh misses, so their shares, and those of the lowest frequencies, depend on the mesh. The four-phonon rates are sampled at random, so the lifetime and share of a mode that is scattered mostly that way can be far off.", "Tunnelling between branches is in the conductivity, and is left out of the shares of the heat and of the medians.", "The grains' walls are taken to scatter every phonon. The values by axis within one grain have the bulk crystal's tunnelling.", "An element's sites are numbered in the order in which the structure lists them.", "Wavevectors q are in the reciprocal axes of the conventional cell.", "The values leave out spin–orbit coupling.", "The remaining notes are on the crystal's structure and ground state.", "r²SCAN+rVV10 puts Cu's and Ag's filled d levels too high, so such a compound's gap is typically 0.6 to 1.1 eV too narrow, and can close.", "With spin–orbit coupling a gap in r²SCAN+rVV10 is usually too narrow, so it needn't be nearer the real one than the gap without."], "caution": "Some of these results are doubtful; see the notes after them.", "structure": {"cell": {"a": 6.407, "c": 12.401}, "sites": [["Ag", "2a", 0, 0, 0], ["Ag", "2c", 0, 0.5, 0.25], ["In", "2b", 0, 0, 0.5], ["Al", "2d", 0, 0.5, 0.75], ["Te", "8g", 0.2374, 0.2584, 0.8693]], "relaxed_in": "r²SCAN+rVV10", "starting_structure": "a calculated one, made by putting other elements into a structure from the Materials Project or the Crystallography Open Database and relaxing it with the learned potential PET-OMat"}, "values": {"conductivity_W_per_m_K": 1.4, "conductivity_by_axis_W_per_m_K": {"a": 1.5, "b": 1.5, "c": 1.4}, "isotopically_pure_conductivity_W_per_m_K": 1.4, "conductivity_in_100_nm_grains_W_per_m_K": 0.82, "conductivity_by_axis_within_one_100_nm_grain_W_per_m_K": {"a": 0.86, "b": 0.86, "c": 0.74}, "frequency_below_which_heat_is_carried_in_100_nm_grains_cm-1": {"50%": 27, "90%": 75}, "percent_of_heat_by_the_lowest_three_branches_in_100_nm_grains": 55, "lattice_thermal_diffusivity_mm2_per_s": 1.2, "isochoric_heat_capacity_MJ_per_m3_K": 1.25, "heat_carriers": {"median_free_path_nm": 82, "median_speed_km_per_s": 1.5, "median_lifetime_ps": 54, "percent_of_heat_capacity_that_carries_half_the_heat": 0.37}, "frequency_below_which_heat_is_carried_cm-1": {"50%": 17, "90%": 57}, "percent_of_heat_by_frequency_cm-1": {"0 to 10": 21, "10 to 20": 37, "20 to 30": 14, "30 to 40": 9, "40 to 50": 6, "50 to 60": 4, "60 to 70": 2, "70 to 80": 3, "over 80": 4}, "percent_of_heat_by_branch": {"1": 35, "2": 26, "3": 12, "4": 3, "5": 8, "6": 4, "7 to 24": 12}, "modes_that_carry_the_most_heat": [{"branch": 1, "at": "q = (1/11, 0, 0)", "equivalent_wavevectors": 4, "frequency_cm-1": 8, "speed_km_per_s": 1.8, "lifetime_ps": 300, "percent_of_heat": 6.9}, {"branch": 3, "at": "q = (0, 0, 1/5)", "equivalent_wavevectors": 2, "frequency_cm-1": 17, "speed_km_per_s": 3.1, "lifetime_ps": 120, "percent_of_heat": 4.7}, {"branch": 2, "at": "q = (1/11, 0, 0)", "equivalent_wavevectors": 4, "frequency_cm-1": 9, "speed_km_per_s": 1.7, "lifetime_ps": 200, "percent_of_heat": 4.2}, {"branch": 1, "at": "q = (1/11, 0, 1/5)", "equivalent_wavevectors": 8, "frequency_cm-1": 9, "speed_km_per_s": 1.2, "lifetime_ps": 220, "percent_of_heat": 4.2}, {"branch": 2, "at": "q = (1/11, 0, 1/5)", "equivalent_wavevectors": 8, "frequency_cm-1": 14, "speed_km_per_s": 1.8, "lifetime_ps": 92, "percent_of_heat": 3.9}, {"branch": 3, "at": "q = (1/11, 0, 0)", "equivalent_wavevectors": 4, "frequency_cm-1": 15, "speed_km_per_s": 3.2, "lifetime_ps": 54, "percent_of_heat": 3.9}, {"branch": 1, "at": "q = (1/11, 1/11, 1/5)", "equivalent_wavevectors": 8, "frequency_cm-1": 12, "speed_km_per_s": 1.3, "lifetime_ps": 140, "percent_of_heat": 2.7}, {"branch": 2, "at": "q = (1/11, 1/11, 1/5)", "equivalent_wavevectors": 8, "frequency_cm-1": 13, "speed_km_per_s": 1.4, "lifetime_ps": 110, "percent_of_heat": 2.6}], "heat_capacity_weighted_anharmonic_linewidth_percent_of_frequency": 3.8, "cubic_forces_at_classical_thermal_displacements_percent_of_harmonic": 22, "four_phonon_percent_of_heat_carrying_phonons_scattering": 28, "tunnelling_percent_of_conductivity": 5}, "ground_state": {"method": "r²SCAN+rVV10", "program": "dft", "energy_above_hull_meV_per_atom": 0, "magnetic_order": "none"}, "notes_on_the_results": {"notes": ["The conductivity would be 50% higher without four-phonon scattering, and 1% lower in the relaxation-time approximation.", "Our own correction for the longest sound waves, which phono3py's mesh samples poorly, gives 16% of the conductivity.", "Tunnelling isn't calculated again for the mean values without four-phonon scattering, with one isotope of each element and in grains, but is held at 0.08 W/(m K).", "By the fitted force constants, the lowest optical mode at Γ is 27 cm⁻¹, moving the atoms mostly perpendicular to c, with 53% of its kinetic energy on Ag (29% on Ag2 and 23% on Ag1) and 41% on Te; and the lowest mode of the waves that double the cell, at the zone-boundary point q = (0, 0, 1), is 25 cm⁻¹, moving the atoms mostly perpendicular to c, with 57% of its kinetic energy on Ag (32% on Ag2 and 26% on Ag1) and 42% on Te. Under 40 cm⁻¹ the fit can be off by tens of cm⁻¹, and can hide a weak instability.", "A separate calculation of its harmonic spectrum, by frozen waves, found no imaginary mode at its own wavevectors."]}, "run_times": {"this_property": ["Drawing of randomly displaced supercells: 1 s on 4 vCPUs (Intel Xeon).", "r²SCAN+rVV10 single point, 162 runs: from 8 s (24 atoms, 12 k-points) to 50 s (40 atoms, 12 k-points) on 16 vCPUs, summing to 36 min.", "r²SCAN+rVV10 single point, 20 runs (24 atoms, 9 k-points): 16 to 30 s each on 4 vCPUs (AMD EPYC), summing to 8.1 min.", "r²SCAN DFPT permittivity and Born charges with their ground state (8 atoms, 5×5×5 k-mesh, 7×7×7 k-mesh for the density and further k-points of its own for the field's response): 92 s on 16 vCPUs (AMD EPYC).", "phono3py and FourPhonon, phonon Boltzmann transport with three-phonon scattering and randomly sampled four-phonon processes, after a fit of force constants to given forces (8 atoms, 1,210 three-phonon q-points): 3.0 min on 16 vCPUs (AMD EPYC).", "Together these used 11 vCPU-hours."]}}